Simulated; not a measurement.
{"material": "amorphous In₆₁Mg₂₄Ga₈W₇ oxide", "family": "amorphous oxide semiconductors", "design": {"base": "In", "second": "Ga", "second_percent": 8, "third": "Mg", "third_percent": 24, "fourth": "W", "fourth_percent": 7}, "nominal_atomic_percent": {"Ga": 3.22, "In": 24.55, "Mg": 9.66, "O": 59.76, "W": 2.82}, "method": "One cell of this glass, which learned potentials quenched from the melt and DFT then relaxed. One cell's values scatter about the glass's. Springs kept the hot anions from pairing. So fast a quench leaves more disorder than a real glass has, and the composition may really crystallise or unmix. VASP then calculated the cells in r²SCAN+rVV10 at one k-point, without spin. A cell counts as relaxed if no force is over 0.15 eV/Å. A learned potential proposes how the ions follow a strain or a field, and directions in which it slides are pinned. That can leave one cell's modulus a fifth too high. The moduli are Voigt's averages, an upper bound. Neighbours are counted within 1.32 times the cation's usual distance to its three nearest anions, and their means are over the cations. The mean bond length averages each kind of bond's median. The formation energy is from the elements' crystals and molecules, whose runs had their own cutoff and k-meshes, with no correction. The electrons' responses are plain r²SCAN's. The spectrum is of independent electrons on a finer mesh, with the empty bands raised by HSE06's shift. Tauc's line is fitted where α is 30,000 to 200,000 per cm, and no gap is given where it ends well below the cells' lowest transitions. The index is at 633 nm, from ε∞ in a finite field, with that spectrum's dispersion.", "check_against_measurements": {"summary": "Against measurements on dense films and bulk glasses of oxides and oxynitrides, this method's mean error, and its root-mean-square error in a change, were: density 1% low and 5% (45 cases); Young's modulus 18% low and 21% (29 cases); index 1% high and 3% (34 cases); dielectric constant κ 3% low and 37% (76 cases); Tauc gap 13% low and 23% (31 cases, and 1 with no value). Over amorphous materials of all sorts, they were 1% high and 2% for 50 bond lengths, and 1% high and 13% for 53 coordination numbers. No formation energy or thermal conductivity was compared.", "properties": {"density": {"bar": "met", "least_change_taken_as_resolved": "12%"}, "Young's modulus": {"bar": "missed, with an error in a change of 21% (23% among films), against a bar of 11% and 64% for predicting no change", "least_change_taken_as_resolved": "26%"}, "refractive index": {"bar": "missed, with an error in a change of 4.1% among films, against a bar of 3.5% and 19% for predicting no change", "least_change_taken_as_resolved": "7%"}, "dielectric constant κ": {"bar": "missed, with an error in a change of 37% (45% among films), against a bar of 15% and 90% for predicting no change", "least_change_taken_as_resolved": "57%"}, "mean bond length": {"bar": "missed, with an error in a change of 2.7% among films, against a bar of 2% and 22% for predicting no change", "least_change_taken_as_resolved": "4%"}, "mean coordination number": {"bar": "missed, with an error in a change of 13% (15% among films), against a bar of 10% and 69% for predicting no change", "least_change_taken_as_resolved": "17%"}}}, "atoms_in_the_cell": {"Ga": 3, "In": 25, "Mg": 10, "O": 61, "W": 3}, "density_g_per_cm3": 6.17, "youngs_modulus_gpa": 99.303, "mean_coordination": 5.415, "mean_bond_length_angstrom": 2.096, "formation_energy_ev_per_atom": -2.077, "static_dielectric_constant": 15.06, "refractive_index": 2.028, "tauc_gap_ev": 3.049, "bulk_modulus_gpa": 107.498, "shear_modulus_gpa": 36.887, "electronic_dielectric_constant": 3.918, "hse06_gap_between_levels_at_gamma_ev": 2.827, "failures": [], "structure_from_the_learned_potential": {"cubic_cell_side_angstrom": 10.953, "positions_angstrom": {"Ga": [[9.338, 6.886, 2.608], [1.278, 6.478, 6.201], [1.723, 5.224, 3.478]], "In": [[2.78, 10.63, 0.515], [8.881, 9.35, 4.862], [5.56, 1.882, 1.073], [7.674, 1.319, 3.345], [5.323, 4.223, 4.094], [9.688, 3.814, 4.404], [10.694, 8.598, 10.829], [4.637, 7.119, 2.757], [7.411, 9.32, 1.324], [1.127, 2.704, 0.454], [5.252, 1.335, 6.071], [5.036, 10.085, 3.461], [9.577, 6.563, 7.512], [1.253, 8.538, 3.153], [3.262, 1.772, 3.347], [2.245, 3.36, 6.032], [8.449, 1.12, 7.603], [4.552, 5.648, 7.531], [10.881, 5.55, 0.618], [8.827, 0.806, 10.577], [10.756, 0.319, 2.183], [7.237, 6.652, 5.235], [10.903, 0.889, 5.379], [4.651, 7.669, 10.343], [10.59, 3.473, 8.157]], "Mg": [[0.848, 0.603, 8.834], [7.779, 6.919, 10.464], [3.528, 4.656, 1.194], [7.488, 8.886, 8.481], [2.026, 8.285, 8.883], [1.771, 5.312, 9.269], [2.636, 10.852, 6.419], [7.594, 3.99, 6.642], [10.475, 9.555, 7.628], [7.582, 4.772, 2.175]], "O": [[8.775, 5.131, 10.888], [10.895, 7.387, 1.786], [0.877, 6.886, 10.201], [4.797, 1.646, 10.117], [6.006, 5.112, 6.099], [9.756, 1.629, 3.698], [1.67, 1.469, 2.029], [1.817, 2.935, 8.025], [8.171, 8.017, 6.676], [2.995, 3.736, 10.374], [4.43, 3.196, 2.239], [3.284, 8.669, 3.35], [8.827, 5.259, 5.775], [9.357, 9.973, 0.838], [9.118, 7.671, 9.263], [3.299, 9.173, 10.159], [1.532, 4.646, 1.694], [6.386, 5.374, 9.471], [3.229, 8.971, 7.193], [6.098, 10.149, 7.317], [0.897, 3.966, 4.537], [7.533, 2.354, 9.535], [0.392, 5.334, 7.509], [3.556, 5.393, 3.393], [1.105, 9.744, 1.353], [10.116, 1.596, 8.898], [4.464, 6.284, 0.859], [0.326, 4.119, 10.106], [6.782, 3.679, 0.721], [6.583, 8.448, 10.245], [10.197, 1.787, 0.806], [7.275, 0.749, 1.227], [6.356, 5.91, 3.359], [4.164, 0.4, 1.881], [7.546, 10.137, 3.49], [5.54, 7.582, 7.724], [2.152, 1.234, 10.113], [10.846, 9.989, 3.953], [5.648, 1.148, 3.93], [8.445, 10.507, 8.951], [9.312, 10.671, 6.3], [4.104, 2.924, 5.152], [4.298, 10.473, 5.43], [0.395, 7.875, 7.005], [4.533, 3.627, 8.166], [8.606, 4.423, 8.349], [7.018, 2.145, 6.591], [9.551, 5.026, 2.562], [3.706, 1.15, 7.633], [9.895, 2.622, 6.289], [8.868, 7.48, 4.188], [5.536, 8.154, 5.076], [2.028, 1.343, 5.036], [8.051, 7.254, 1.383], [1.046, 6.74, 4.337], [0.856, 10.931, 7.022], [7.466, 3.412, 3.709], [0.574, 9.669, 9.301], [2.823, 5.449, 6.291], [5.541, 8.823, 1.936], [3.32, 6.547, 8.947]], "W": [[7.548, 4.123, 9.994], [4.968, 8.938, 6.65], [3.566, 2.416, 9.061]]}}, "structure_relaxed_by_dft": {"cubic_cell_side_angstrom": 10.929, "positions_angstrom": {"Ga": [[9.325, 6.878, 2.604], [1.295, 6.464, 6.191], [1.728, 5.216, 3.468]], "In": [[2.792, 10.58, 0.483], [8.847, 9.334, 4.864], [5.529, 1.87, 1.069], [7.648, 1.312, 3.349], [5.327, 4.2, 4.082], [9.672, 3.797, 4.385], [10.668, 8.588, 10.824], [4.642, 7.1, 2.762], [7.383, 9.32, 1.296], [1.121, 2.701, 0.462], [5.232, 1.329, 6.066], [5.023, 10.066, 3.441], [9.564, 6.544, 7.499], [1.26, 8.531, 3.15], [3.245, 1.775, 3.346], [2.243, 3.352, 6.027], [8.416, 1.118, 7.587], [4.565, 5.618, 7.533], [10.843, 5.541, 0.611], [8.812, 0.815, 10.56], [10.738, 0.335, 2.189], [7.231, 6.629, 5.211], [10.873, 0.884, 5.375], [4.653, 7.628, 10.291], [10.562, 3.462, 8.144]], "Mg": [[0.853, 0.603, 8.815], [7.78, 6.922, 10.425], [3.521, 4.645, 1.19], [7.452, 8.881, 8.456], [2.005, 8.246, 8.854], [1.768, 5.29, 9.246], [2.62, 10.804, 6.391], [7.587, 3.98, 6.616], [10.439, 9.523, 7.64], [7.572, 4.741, 2.151]], "O": [[8.72, 5.116, 10.878], [10.896, 7.371, 1.789], [0.861, 6.872, 10.16], [4.783, 1.579, 10.091], [6.004, 5.098, 6.086], [9.723, 1.628, 3.699], [1.643, 1.498, 2.059], [1.826, 2.943, 8.026], [8.146, 7.999, 6.665], [3.006, 3.723, 10.351], [4.411, 3.188, 2.234], [3.285, 8.646, 3.347], [8.819, 5.243, 5.755], [9.343, 9.971, 0.854], [9.104, 7.679, 9.226], [3.31, 9.142, 10.093], [1.529, 4.646, 1.682], [6.349, 5.406, 9.434], [3.209, 8.92, 7.147], [6.088, 10.15, 7.271], [0.893, 3.962, 4.534], [7.502, 2.351, 9.49], [0.4, 5.31, 7.485], [3.565, 5.374, 3.393], [1.113, 9.736, 1.357], [10.096, 1.586, 8.884], [4.436, 6.281, 0.86], [0.324, 4.11, 10.082], [6.719, 3.68, 0.696], [6.574, 8.442, 10.22], [10.159, 1.812, 0.824], [7.254, 0.751, 1.225], [6.364, 5.892, 3.334], [4.138, 0.395, 1.874], [7.505, 10.114, 3.496], [5.53, 7.582, 7.741], [2.143, 1.233, 10.102], [10.813, 9.966, 3.953], [5.62, 1.16, 3.917], [8.411, 10.487, 8.945], [9.288, 10.644, 6.304], [4.099, 2.923, 5.158], [4.29, 10.438, 5.415], [0.416, 7.857, 7.026], [4.578, 3.595, 8.168], [8.582, 4.44, 8.336], [7.006, 2.143, 6.547], [9.533, 5.012, 2.552], [3.679, 1.133, 7.613], [9.862, 2.617, 6.282], [8.866, 7.467, 4.189], [5.519, 8.1, 5.061], [2.021, 1.331, 5.033], [8.068, 7.28, 1.358], [1.06, 6.74, 4.333], [0.848, 10.892, 7.013], [7.449, 3.402, 3.683], [0.578, 9.658, 9.3], [2.843, 5.433, 6.286], [5.525, 8.801, 1.916], [3.303, 6.517, 8.922]], "W": [[7.495, 4.12, 9.952], [4.957, 8.91, 6.626], [3.562, 2.395, 9.046]]}}, "run_times": ["melt and quench on the learned potential PET-MAD-S 1.6 (with VASP's single points, to correct its pressure), 6 runs (98 to 102 atoms): 2,486 to 5,239 s each on 16 vCPUs (AMD EPYC, Intel Xeon).", "r²SCAN+rVV10 relaxation in VASP, 6 runs (98 to 102 atoms): 981 to 5,202 s each on 16 vCPUs (AMD EPYC, Intel Xeon).", "r²SCAN response to a field in VASP, 4 runs (100 to 102 atoms): 1,862 to 3,369 s each on 16 vCPUs (AMD EPYC, Intel Xeon).", "r²SCAN+rVV10 force constants in VASP, 4 runs (100 to 102 atoms): 1,329 to 1,929 s each on 16 vCPUs (AMD EPYC, Intel Xeon).", "r²SCAN+rVV10 elastic constants in VASP, 6 runs (98 to 102 atoms): 2,420 to 5,415 s each on 16 vCPUs (AMD EPYC, Intel Xeon).", "HSE06 levels in VASP, 4 runs (100 to 102 atoms): 356 to 481 s each on 16 vCPUs (AMD EPYC).", "r²SCAN optical spectrum in VASP, 4 runs (100 to 102 atoms): 1,469 to 2,412 s each on 16 vCPUs (AMD EPYC, Intel Xeon)."]}